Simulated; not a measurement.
{"formula": "C16H18Br2N2NiO2S4", "space_group": "P-1", "property": "refractive index and optical absorption", "method": {"name": "r²SCAN+rVV10 by independent particles, moved to HSE06's gap, without excitons, local fields, phonons or spin–orbit coupling", "program": "dft", "known_error": "We have no test on magnets, and in our tests on 54 other crystals with direct gaps over 1.2 eV, it missed the refractive index measured below the gap by 3% on average."}, "notes": ["In a magnet one shift for all transitions is crude, and those within an ion's own shell, which colour many such crystals, are missing.", "The onsets share the error of HSE06's gap. In our tests on 44 magnetic insulators of 3d metals, HSE06 missed the measured gap, mostly an edge of absorption, by 0.7 eV on average, and was usually too wide.", "Coordinates of k are in the reciprocal axes of the conventional cell.", "The remaining notes are on the crystal's structure and ground state.", "Without a U, the gap in r²SCAN+rVV10 of a compound with moments on an open d shell can be several times too narrow.", "r²SCAN+rVV10 can choose the wrong magnetic order, or give one to a crystal that really has none."], "caution": "The crystal's structure or ground state is in some doubt; see the notes after the results.", "values": {"refractive_index_at_long_wavelengths": 1.84, "electronic_permittivity": 3.37, "refractive_index_at_589_nm": 1.89, "refractive_index_at_589_nm_by_polarisation": {"at 42° from c": 1.78, "at 15° from b": 1.82, "at 33° from a": 2.05}, "birefringence_at_long_wavelengths": 0.241, "birefringence_at_589_nm": 0.269, "abbe_number": 20, "onset_of_direct_absorption_at_1_per_μm_eV": 3.67, "onset_above_band_gap_eV": 0.73, "onset_of_direct_absorption_at_10_per_μm_eV": 4.31, "direct_absorption_at_589_nm_per_μm": 0, "efficiency_of_an_ideal_solar_cell_0.5_μm_thick_by_direct_absorption_percent": 1.2}, "structure": {"cell": {"a": 6.658, "b": 9.028, "c": 9.625, "alpha": 75.61, "beta": 72.66, "gamma": 79.24}, "sites": [["N", "2i", 0.0592, 0.2286, 0.9191], ["H", "2i", 0.1846, 0.7188, 0.1832], ["H", "2i", 0.1455, 0.8378, 0.5369], ["H", "2i", 0.1832, 0.6478, 0.7543], ["H", "2i", 0.3031, 0.9862, 0.4318], ["H", "2i", 0.3043, 0.1975, 0.0171], ["H", "2i", 0.3979, 0.465, 0.912], ["H", "2i", 0.4096, 0.7642, 0.3071], ["H", "2i", 0.3811, 0.2178, 0.6239], ["H", "2i", 0.4488, 0.6376, 0.4722], ["Ni", "1a", 0, 0, 0], ["C", "2i", 0.0156, 0.5233, 0.2256], ["C", "2i", 0.0566, 0.6742, 0.165], ["C", "2i", 0.15, 0.5301, 0.7997], ["C", "2i", 0.2173, 0.2793, 0.9462], ["C", "2i", 0.2586, 0.9163, 0.7394], ["C", "2i", 0.2679, 0.4285, 0.8881], ["C", "2i", 0.3071, 0.868, 0.4958], ["C", "2i", 0.4556, 0.7559, 0.4086], ["O", "2i", 0.3869, 0.8634, 0.6226], ["S", "2i", 0.0004, 0.0182, 0.2465], ["S", "2i", 0.3639, 0.9107, 0.8809], ["Br", "2i", 0.1947, 0.3905, 0.3361]], "relaxed_in": "r²SCAN+rVV10", "starting_structure": "a measured one from the Crystallography Open Database"}, "ground_state": {"method": "r²SCAN+rVV10", "program": "dft", "energy_above_hull_meV_per_atom": 265, "magnetic_order": "ferromagnetic", "kind_of_order_is_decided_in_this_method": false}, "notes_on_the_results": {"notes": ["Every transition is moved up by 1.13 eV, which makes the least direct gap 3.06 eV, as in HSE06. The band gap in HSE06 is 2.94 eV, and without phonons nothing is absorbed between the two.", "The transition across r²SCAN+rVV10's least direct gap, at the zone-boundary point k = (0.5, 0, 0.5), is weak: its Kane energy 2|p|²/m is 0.02 eV, as a mean over polarisations. The first transition at that point whose mean Kane energy is 1 eV or more lies 1.51 eV higher.", "Direct absorption that is under 1 per μm, but can still matter in a thick piece, begins at the least direct gap of 3.06 eV.", "Some polarisation reaches 1 per μm at 3.07 eV, and each has done so by 3.90 eV. But they don't all reach it at once until 4.30 eV.", "Up to 10 eV, the mean ε₂, smoothed by 0.1 eV, has peaks of 2.4 at 4.7 eV, 3.8 at 5.2 eV, 3.7 at 6.1 eV and 1.9 at 7.3 eV.", "Sunlight (AM1.5G) offers 2.2 mA/cm² above the band gap of 2.94 eV, of which a film 500 nm thick on a mirror, with no reflection at its front, absorbs 0.5 by direct transitions. With only the radiative loss of a perfect absorber with that gap, a film's efficiency would be 1.2%.", "The remaining notes are on the crystal's structure and ground state.", "Its volume ends 6% smaller than in the measured structure from which it began. The calculation leaves out thermal and zero-point expansion.", "The magnetic order is undecided, since the lowest states are too close to rank with confidence.", "The gap depends on the order: in r²SCAN+rVV10 and on the same k-points, another state, with opposed spins and no net moment, has a gap that is 0.06 eV wider."]}, "run_times": {"this_property": ["HSE06 single point with band energies (45 atoms, 18 k-points, bands at 6 k-points, spin-polarised): 51 s on 32 vCPUs (AMD EPYC).", "r²SCAN+rVV10 single point with independent-particle optics (45 atoms, 90 k-points, 207 bands, k·p interpolation between the k-points, spin-polarised): 2.2 min on 16 vCPUs (AMD EPYC).", "r²SCAN+rVV10 single point with independent-particle optics (45 atoms, 90 k-points, 1 k-point for the optics, 66 empty bands, spin-polarised): 2.1 min on 16 vCPUs (AMD EPYC).", "Together these used 97 vCPU-minutes."]}}